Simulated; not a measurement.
{"formula": "TeO2", "space_group": "P4_12_12", "property": "a dopant's or impurity's charge states, levels and formation energy", "of": {"defect": "B on O's site"}, "series": ["Guests on O's site in TeO2 (P4_12_12)", "B on O's site in different crystals"], "results": {"r²SCAN": {"method": {"name": "r²SCAN supercell at one k-point, searched from several starting structures in PBEsol, corrected for its size, and set against HSE06's band edges", "program": "VASP 6.6.1 for the supercells and the alignment of the band edges, and our DFT code for the host's permittivities, gap in HSE06 and competing phases, with our own scripts for the search, the relaxations and the size correction", "known_error": "As it's run here, against 16 measured levels of s and p elements on a site (12 in Si or Ge), this method was 0.09 eV off on average, or 7% of the gap (34% at worst), where guessing mid-gap is 31% off. That passed our mark. It gave no value for 2 more. The tests of the method as it's run here weren't blind: the calculation, and our rules for which values count, were refined after results on those cases had been seen, though nothing was fitted to them. Formation energies were checked only for 8 interstitial 3d metals in Si, and were 0.43 eV (16%) from measured ones on average, and mostly too low.", "formation_energies": "They are VASP's, and aren't shifted to our DFT code's, since no repeat in that code gave one. Only one of the host's elements is set by our DFT code's formation energy of the host. VASP's PAW files here are lighter, and on 247 binary compounds such files' formation energies differed from our DFT code's by 2% on average, but by up to 0.6 eV an ion in oxides."}, "values": {"stable_charges": null, "transition_levels": null, "formation_energy_with_fermi_level_at_valence_band_top_eV": null, "formation_energy_with_fermi_level_in_mid_gap_eV": null}}, "HSE06": {"method": {"name": "HSE06 supercell at one k-point, with the atoms relaxed from where r²SCAN left them after a search in PBEsol, and corrected for its size", "program": "Our DFT code, after the semilocal runs in VASP 6.6.1, with our own scripts for the search, the relaxations and the size correction", "known_error": "As it's run here, against 18 measured levels of s and p elements on a site (13 in Si or Ge), this method was 0.08 eV off on average, or 9% of the gap (36% at worst), and mostly too high, where guessing mid-gap is 32% off. That passed our mark. The tests of the method as it's run here weren't blind: the calculation, and our rules for which values count, were refined after results on those cases had been seen, though nothing was fitted to them."}, "values": {"stable_charges": null, "transition_levels": null}}, "DD-RSH-CAM": {"method": {"name": "DD-RSH-CAM supercell at one k-point, with the atoms relaxed from where r²SCAN left them after a search in PBEsol, and corrected for its size", "program": "Our DFT code, after the semilocal runs in VASP 6.6.1, with our own scripts for the search, the relaxations and the size correction", "known_error": "As it's run here, against 16 measured levels of s and p elements on a site (13 in Si or Ge), this method was 0.10 eV off on average, or 10% of the gap (42% at worst), and mostly too high, where guessing mid-gap is 31% off. That passed our mark. It gave no value for 2 more. The tests of the method as it's run here weren't blind: the calculation, and our rules for which values count, were refined after results on those cases had been seen, though nothing was fitted to them."}, "values": {"stable_charges": null, "transition_levels": null}}}, "agreement": "No functional gave this defect settled charges or levels, so there are none to compare.", "explaining_quantities": {"about": "These are for the first supercell, and the charges that came out stable, except those whose energy is only an estimate. Each functional relaxes from the last one's structure, and stops once it's predicted to gain under 8 meV more (16 in r²SCAN, after its first step), so distances may be a few hundredths of an Å off its own minimum, or still the last one's. One k-point can split bonds that should be equal, by as much as 6% for a soft centre in a narrow gap, and so a splitting of that size doesn't show a real distortion. A guest's move off its site may be false too. Orbitals are Kohn–Sham ones at the supercell's one k-point, which misses the band edges, and count from that functional's own valence-band top with no correction for the cell's charge, so they aren't transition levels. The nearest atoms needn't all be bonded.", "host_band_edges_on_r²SCAN's_structure_with_the_mean_potentials_aligned": {"r²SCAN": {"valence_band_top_eV": 0.0, "conduction_band_bottom_eV": 3.41}, "HSE06": {"valence_band_top_eV": -0.56, "conduction_band_bottom_eV": 3.61}}, "r²SCAN": {"moments_and_shares": "within VASP's atomic spheres", "nearest_atoms_of_the_replaced_atom_Å": {"Te": [1.88, 2.12]}, "by_charge": {"+5": {"is_settled": false, "nearest_atoms_Å": {"O": [1.36, 1.38, 1.39]}, "guest_off_its_site_Å": 2.03, "largest_move_of_a_host_atom_Å": 0.93, "the_cell's_moment_μB": 0, "highest_filled_orbital": {"eV": 0.03, "percent_on_the_guest": 0}, "lowest_empty_orbital": {"eV": 3.06, "percent_on_the_guest": 0}}, "+3": {"is_settled": false, "nearest_atoms_Å": {"O": [1.38, 1.38, 1.41]}, "guest_off_its_site_Å": 2.33, "largest_move_of_a_host_atom_Å": 1.02, "the_cell's_moment_μB": 0, "highest_filled_orbital": {"eV": 1.05, "percent_on_the_guest": 0}, "lowest_empty_orbital": {"eV": 3.05, "percent_on_the_guest": 0}}, "+1": {"is_settled": false, "nearest_atoms_Å": {"O": [1.38, 1.38, 1.38]}, "guest_off_its_site_Å": 2.47, "largest_move_of_a_host_atom_Å": 1.14, "the_cell's_moment_μB": 0, "highest_filled_orbital": {"eV": 1.45, "percent_on_the_guest": 0}, "lowest_empty_orbital": {"eV": 3.11, "percent_on_the_guest": 0}}, "-3": {"is_settled": false, "nearest_atoms_Å": {"O": [1.48], "Te": [2.17]}, "guest_off_its_site_Å": 0.98, "largest_move_of_a_host_atom_Å": 0.93, "the_cell's_moment_μB": 0, "highest_filled_orbital": {"eV": 1.84, "percent_on_the_guest": 0}, "lowest_empty_orbital": {"eV": 3.04, "percent_on_the_guest": 0}}}}}, "structure": {"host": {"relaxed_in": "r²SCAN", "relaxed_by": "our DFT code", "cell": {"a": 4.844, "c": 7.703}, "sites": [["Te", "4a", 0.0299, 0.0299, 0], ["O", "8b", 0.1388, 0.2619, 0.1841]], "starting_structure": "a measured one from the Crystallography Open Database"}, "defect_in_r²SCAN": {"supercell_vectors_Å": [[-9.689, 0.0, 0.0], [0.0, -9.689, 0.0], [-4.844, -4.844, 7.703]], "the_16_nearest_atoms_from_the_guest_by_charge_Å": {"+5, not settled": [["O", 0.68, 1.08, 0.48], ["O", 0.74, -1.11, -0.36], ["O", -1.39, -0.1, -0.07], ["O", -1.0, 1.6, -2.01], ["Te", -0.4, -2.75, 0.07], ["Te", -0.18, 2.85, 0.22], ["Te", -2.59, 0.26, -1.57], ["Te", 2.57, 0.32, -1.6], ["O", -1.88, -0.87, -2.88], ["O", 0.64, 0.77, 3.48], ["O", 3.62, -0.17, -0.12], ["O", -0.49, -3.11, -1.81], ["O", 1.12, 3.3, -1.06], ["Te", -2.88, 0.49, 2.33], ["O", 1.25, -3.58, 0.64], ["Te", 2.37, 0.27, 3.05]], "+3, not settled": [["O", 0.73, -0.88, -0.77], ["O", -1.37, -0.16, 0.14], ["O", 0.73, 0.97, 0.73], ["O", -1.02, 1.52, -1.83], ["Te", 2.42, 0.28, -1.27], ["Te", -0.21, -2.34, 1.5], ["Te", -0.21, 2.83, 0.67], ["Te", -2.65, 0.2, -1.31], ["O", 3.39, -0.4, 0.19], ["O", -1.99, -1.0, -2.6], ["O", 1.01, 3.33, -0.68], ["Te", -0.39, -2.3, -3.01], ["O", -0.88, -3.37, -1.57], ["Te", 2.19, 0.21, 3.16], ["O", 0.92, 0.94, -3.7], ["Te", -2.91, 0.49, 2.63]], "+1, not settled": [["O", -1.35, -0.21, 0.18], ["O", 0.68, 0.99, 0.69], ["O", 0.74, -0.9, -0.75], ["O", -1.06, 1.38, -1.88], ["Te", 2.48, 0.14, -1.23], ["Te", 0.05, -2.33, 1.64], ["Te", -2.62, 0.07, -1.31], ["Te", -0.24, 2.89, 0.75], ["O", -1.91, -1.21, -2.49], ["O", 3.4, -0.61, 0.23], ["O", 1.05, 3.38, -0.55], ["Te", 2.22, 0.23, 2.95], ["Te", -0.26, -2.42, -2.9], ["O", 1.08, 0.99, -3.51], ["O", -0.53, -3.55, -1.45], ["Te", -2.81, 0.34, 2.68]], "-3, not settled": [["O", 0.52, -1.3, -0.46], ["Te", -1.27, 0.15, 1.75], ["Te", -1.35, -0.14, -1.8], ["Te", 1.25, 1.89, 0.39], ["O", -2.7, -0.78, 0.68], ["O", 2.58, -1.11, 1.01], ["O", 2.25, 1.03, -1.85], ["Te", 1.32, -2.76, 0.58], ["O", 0.21, 2.47, 1.91], ["O", -0.12, 0.22, -3.16], ["O", 0.38, 3.04, -0.93], ["O", 0.41, -2.51, 2.17], ["O", -2.4, 1.51, -1.87], ["O", 1.94, 0.53, 2.98], ["O", -0.36, -3.95, -0.02], ["Te", 3.8, -0.31, -1.44]]}}}, "notes": {"on all the methods": ["Charges from +5 to −3 were calculated, in a supercell of 48 atoms whose images lie 9.7 Å apart. There, at one mean-value k-point, away from Γ, VASP relaxed 66 defect structures with PBEsol, and then, with r²SCAN, the best at each charge that the defect held. A relaxation stops, often at its first step in the second functional, once it is predicted to gain under 4 meV more in the first or 8 meV in the second (16 after its first step), and that gain is counted. One that runs out of steps may have up to 50 meV left. The size correction (after Kumagai and Oba) uses a static permittivity of 19 to 24 by axis.", "Every value leaves out spin–orbit coupling, which in r²SCAN narrows the host's gap by 0.09 eV (3%).", "The host was relaxed with its symmetry kept. On a coarser k-mesh that both codes took, VASP's gap with the supercell's PAW files differs from our DFT code's in HSE06 by +0.014 eV (+0.3%), and in DD-RSH-CAM by −0.061 eV (−1.2%). The conduction-band bottom is set by our DFT code's gap, so depths below it from VASP's cells would change by as much against VASP's own.", "DD-RSH-CAM's share of exact exchange comes from the electronic permittivity in r²SCAN, and wasn't made self-consistent. Fitted to the screening in the random-phase approximation on r²SCAN's bands, its inverse range is 1.34 Å⁻¹.", "The search can miss a lower structure. In the quickest 59 settled defects of a random sample, twelve further random starting structures at each charge that they held lowered the least energy at some Fermi level by over 0.1 eV in 8, in r²SCAN's first supercell, and by up to 1.3 eV (26% of that gap). This record's search had no such random structures.", "To scale any error here, 0.1 eV is 2.4% of this crystal's gap in HSE06. The tests and other runs of ours that the methods' notes cite mostly used earlier builds of the programs."], "on r²SCAN": ["The band edges are HSE06's, by our DFT code, 4.2 eV apart, with the top placed by VASP. Aligned by the mean electrostatic potential, HSE06's valence-band top lies 0.56 eV below r²SCAN's, and its conduction-band bottom 0.20 eV above r²SCAN's, whose gap is 3.41 eV with the supercell's settings. Unless it is said below, a deep level stays put while those edges move, so its depth changes by that edge's shift.", "The defect's levels aren't settled, since at a charge of 0 and −1 a rearrangement reached the far half of the cell. Started from the same rearrangement, the perfect supercell gains nothing that matters in PBEsol, so the rearrangement is the defect's own, and reaches too far for this cell.", "The study goes on without counting those runs of the defect, so none of the numbers below is settled. That leaves no calculated state at a charge of 0, though one there may be stable. It may lie far lower, so any formation energy below may be far too high, and any charge beyond those that were calculated is a guess. As the Fermi level rises through the gap, the defect's charge goes from +5 to +3, then +1, then −3. (+5/+3) lies 1.93 eV above the valence-band top and 2.23 eV below the conduction-band bottom. It takes more than one electron at once (negative U), and there the charge +4 lies 0.56 eV higher. (+3/+1) lies 2.57 eV above the valence-band top and 1.60 eV below the conduction-band bottom. It takes more than one electron at once (negative U), and there the charge +2 lies 0.18 eV higher. (+1/−3) isn't settled: at a charge of 0, a state that holds its electron may be missing. Whatever that state's energy, the charges +1 and −1 cross 3.58 eV above the valence-band top and 0.58 eV below the conduction-band bottom, so the donor level is at least that deep. The charge of −3 may not be stable at all, since the state at a charge of 0 may lie lower.", "At a charge of −3, it has 1 O at 1.48 Å and 1 Te at 2.30 Å, where O had 2 Te at 1.88 to 2.13 Å (of which 1 Te is now 2.26 Å away), and lies 1.0 Å off the site, and one Te atom has moved 0.9 Å towards the defect's site. At a charge of +1, it has 3 O at 1.38 Å, where O had 2 Te at 1.88 to 2.13 Å (of which 2 Te are now 2.85 to 3.70 Å away), and lies 2.5 Å off the site, and 2 O atoms have moved 0.9 to 1.1 Å off their sites. At a charge of +3, it has 3 O at 1.38 to 1.41 Å, where O had 2 Te at 1.88 to 2.13 Å (of which 2 Te are now 2.79 to 3.86 Å away), and lies 2.3 Å off the site, and one O atom has moved 1.0 Å off its site. At a charge of +5, it has 3 O at 1.36 to 1.39 Å, where O had 2 Te at 1.88 to 2.13 Å (of which 2 Te are now 2.77 to 3.87 Å away), and lies 2.0 Å off the site, and 2 O atoms have moved 0.8 to 0.9 Å off their sites.", "Formation energy, not settled: 3.38 eV with the Fermi level in mid-gap (−6.74 eV at the valence-band top and 3.52 eV at the conduction-band bottom), under the conditions of growth that favour the defect most, with chemical potentials, counted from the elements at 0 K, of −3.97 eV for B and −1.59 eV for O, in equilibrium with elemental Te and solid B₂O₃ from the Materials Project. Where the energy is below zero, the defect would form until it had moved the Fermi level.", "At a charge of +1 the defect can capture a hole from the valence-band top, which frees 2.39 eV. Its luminescence isn't settled, since its levels aren't, so these numbers are only for information. The atoms then move, by 5.5 amu^½ Å in mass-weighted distance, and give 0.86 eV to phonons, so the emission peaks at 1.53 eV. Of that relaxation, 0.22 eV is the correction for the cell's size, mostly for the ions' polarisation beyond it. The motion and its forces are only those within the cell. By the forces that set off that motion, the phonons' mean energy is 42 meV, and so the Huang–Rhys factor is 21. That makes the band 0.45 eV wide at half its height in the cold, and 0.55 eV at 300 K. The two states' parabolas cross 0.68 eV up, which is the classical barrier to capture without light. Any error in HSE06's gap passes into these energies. This capture is at the level (+2/+1), 2.39 eV above the valence-band top and 1.78 eV below the conduction-band bottom. That isn't among the levels above, since the state at a charge of +2 misses being stable by 0.18 eV where it comes nearest. In that state, with one unpaired electron and 61% of the atoms' spin on one Te, it has 3 O at 1.38 Å, where O had 2 Te at 1.88 to 2.13 Å (of which 2 Te are now 2.86 to 3.75 Å away), and lies 2.5 Å off the site, and one O atom has moved 1.1 Å off its site.", "At a charge of +5, +3, +1 and −1 at least one starting structure didn't settle, or moved atoms too far out for this cell, and is left out. At a charge of +5 the correction for the cell's size is 1.4 eV. It takes the charge as a point, and hasn't been tested here at so high a charge, so what rests on that state is less sure than usual. The search stops at a charge of −3, though the defect may have room for more electrons. So a level may be missing, and the formation energy too high where the Fermi level is high. Runs beyond it were made, but some didn't settle or moved atoms too far out for this cell. No sure result came of the search for a distortion that traps an electron at a charge of +1, so a lower state at a charge of 0 may have been missed.", "These further numbers aren't settled. States at a charge of 0 and −1 aren't counted, since a rearrangement reached the far half of the cell. If they are counted, then by r²SCAN's own states, at +5, +4, +3, +2, +1, 0, −1, −2 and −3, (+1/0) lies 1.38 eV below the conduction-band bottom, (0/−3) lies 0.51 eV below the conduction-band bottom and the uncounted state at a charge of −1 misses being stable by 0.22 eV. At a charge of 0 the search for a trapped electron found one that is bound by 1.39 eV, but its level reached the gap's other edge, where this method can't follow it. The distortion that traps the electron costs 1.06 eV, so that its light would peak at 1.71 eV.", "The chemical potentials rest on energies at 0 K in r²SCAN, by our DFT code, of the elements, the host and any competing phases, each relaxed within its symmetry and searched for lower magnetic states in small cells. Those phases were picked from lists of known and predicted crystals by earlier calculations and learned potentials' estimates, so one may have been missed. Unmeasured cells that seem to be only the host with a little of the guest weren't counted.", "At a charge of +1, +3 and +5 it has moved so far that it is really an interstitial beside a vacancy.", "Only the nearest neighbours are listed, so longer bonds may be left out."], "on HSE06": ["The defect's levels aren't settled, since at a charge of 0 and −1 a rearrangement reached the far half of the cell. Started from the same rearrangement, the perfect supercell gains nothing that matters in PBEsol, so the rearrangement is the defect's own, and reaches too far for this cell. The study goes on without counting those runs of the defect, so none of the numbers below is settled. That leaves no calculated state at a charge of 0, though one there may be stable. It may lie far lower, so any formation energy below may be far too high, and any charge beyond those that were calculated is a guess.", "Our DFT code then relaxed the perfect cell and ten of the defect's structures in HSE06, on the same lattice. The perfect cell's atoms moved by up to 0.02 Å, which gained 0.09 eV, and the defect's structures were given the same moves beforehand. The valence-band top and the gap of 4.20 eV are HSE06's by our DFT code for the crystal's own cell, whose atoms were relaxed likewise, but on a k-mesh and with its symmetry kept. That widened the gap by 0.03 eV.", "At each structure's end our DFT code searched for a lower electronic state, with the net spin free. The atoms were held in that search, so it can miss a state that is lower only once they have moved. For the states that count it found none more than 0.03 eV lower.", "Its levels in HSE06 aren't settled, since not every run finished soundly.", "Counting from the valence-band top, the study from r²SCAN's energies, in HSE06's gap of 4.17 eV on r²SCAN's structure, has (+5/+3) at 1.93 eV; (+3/+1) at 2.57 eV; (+1/−3) unsettled at 3.44 eV.", "These further numbers aren't settled. States at a charge of 0 and −1 aren't counted, since a rearrangement reached the far half of the cell before the hybrid's own relaxation. A state at a charge of −3 isn't counted, since in the hybrid even the atoms far from the defect moved a long way. If they are counted, then by HSE06's own states, at +5, +4, +3, +2, +1, 0, −1, −2 and −3, (+5/+3) lies 1.85 eV above the valence-band top, (+3/+1) lies 1.69 eV below the conduction-band bottom, (+1/0) lies 1.42 eV below the conduction-band bottom, (0/−3) lies 0.67 eV below the conduction-band bottom and the uncounted state at a charge of −1 misses being stable by 0.33 eV."], "on DD-RSH-CAM": ["The defect's levels aren't settled, since at a charge of 0 and −1 a rearrangement reached the far half of the cell. Started from the same rearrangement, the perfect supercell gains nothing that matters in PBEsol, so the rearrangement is the defect's own, and reaches too far for this cell. The study goes on without counting those runs of the defect, so none of the numbers below is settled. That leaves no calculated state at a charge of 0, though one there may be stable. It may lie far lower, so any formation energy below may be far too high, and any charge beyond those that were calculated is a guess.", "Our DFT code then relaxed the perfect cell and ten of the defect's structures in DD-RSH-CAM, on the same lattice. The perfect cell's atoms moved by up to 0.05 Å, which gained 0.74 eV, and the defect's structures were given the same moves beforehand. The valence-band top and the gap of 4.97 eV are DD-RSH-CAM's by our DFT code for the crystal's own cell, whose atoms were relaxed likewise, but on a k-mesh and with its symmetry kept. That widened the gap by 0.08 eV. DD-RSH-CAM's share of exact exchange falls from 100% at short range to 20% at long range, which is the inverse of the crystal's electronic permittivity, and is half way between at 0.4 Å.", "At each structure's end our DFT code searched for a lower electronic state, with the net spin free. The atoms were held in that search, so it can miss a state that is lower only once they have moved. For the states that count it found none more than 0.03 eV lower.", "Its levels in DD-RSH-CAM aren't settled, since not every run finished soundly.", "Counting from the valence-band top, the study from r²SCAN's energies, in HSE06's gap of 4.2 eV, has (+5/+3) at 1.93 eV; (+3/+1) at 2.57 eV; (+1/−3) unsettled at 3.44 eV. That puts (+5/+3) 2.23 eV and (+3/+1) 1.60 eV below HSE06's conduction-band bottom.", "These further numbers aren't settled. States at a charge of 0 and −1 aren't counted, since a rearrangement reached the far half of the cell before the hybrid's own relaxation. A state at a charge of −3 isn't counted, since in the hybrid even the atoms far from the defect moved a long way. If they are counted, then by DD-RSH-CAM's own states, at +5, +4, +3, +2, +1, 0, −1, −2 and −3, (+5/+3) lies 2.35 eV above the valence-band top, (+3/+1) lies 2.04 eV below the conduction-band bottom, (+1/0) lies 1.78 eV below the conduction-band bottom, (0/−3) lies 0.95 eV below the conduction-band bottom and the uncounted state at a charge of −1 misses being stable by 0.49 eV."]}, "run_times": ["HSE06 single point, with a search for lower states, in our DFT code (48 atoms): 433 s on 8 vCPUs (Intel Xeon).", "HSE06 relaxation, with a search for lower states, in our DFT code, 11 runs (48 atoms): 136 to 1,413 s each on 8 vCPUs (AMD EPYC, Intel Xeon).", "HSE06 band edges of the host in our DFT code (12 atoms): 13 s on 16 vCPUs (AMD EPYC).", "HSE06 relaxation of the host's own cell in our DFT code (12 atoms): 64 s on 8 vCPUs (Intel Xeon).", "HSE06 band edges of the host in our DFT code (12 atoms): 73 s on 8 vCPUs (Intel Xeon).", "DD-RSH-CAM single point, with a search for lower states, in our DFT code (48 atoms): 391 s on 8 vCPUs (Intel Xeon).", "DD-RSH-CAM relaxation, with a search for lower states, in our DFT code, 11 runs (48 atoms): 320 to 2,235 s each on 8 vCPUs (AMD EPYC, Intel Xeon).", "DD-RSH-CAM band edges of the host in our DFT code (12 atoms): 32 s on 16 vCPUs (AMD EPYC).", "DD-RSH-CAM relaxation of the host's own cell in our DFT code (12 atoms): 380 s on 8 vCPUs (Intel Xeon).", "DD-RSH-CAM band edges of the host in our DFT code (12 atoms): 66 s on 8 vCPUs (AMD EPYC)."]}